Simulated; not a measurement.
{"title": "The resistivity that dilute Ag adds to RuAl", "method": "Plane-wave PAW DFT in our DFT code, at 570 eV with a Fermi–Dirac smearing of 0.1 eV. In a small cell of 64 sites, r²SCAN relaxed each defect from one or more shaken starts with no symmetry, and the lowest end was searched for lower electronic and magnetic states in each functional but LAK, which is run without spin, and only where r²SCAN finds no moment. A moment that gains under 0.01 eV is dropped. That form, and up to two within 0.2 eV of it, were then relaxed with their symmetry held in a large cell of 216 sites at the crystal's own lattice, which chose between them. The resistivity is that of a lone defect in the infinite metal, to all orders in the large cell's self-consistent potential (on 4×4×4 k-points), and is averaged over its equivalent sites and orientations. One at.% is one defect for each 100 of the crystal's atoms. PBEsol, RPBE and LAK take the same structure, scaled to their own volume of the crystal. It's the cold, dilute limit, with no phonons, clusters or Kondo effect, and with no spin–orbit coupling unless that is named.", "our tests": "In our r²SCAN tests on about ten symmetric defects in six good metals, a denser mesh or a smearing of 0.04 eV changed the resistivity by at most 2%, and a cell of half the size by at most 4% (or 5% for one very weak scatterer). On 28 impurities' places, about twice as many fresh starts of the same kinds found nothing lower by more than about 0.01 eV, but other kinds of start often did. The functionals' spread is no bound on the error. Where H, B, C, N, O, F, P, S, Cl or Ar stands for a host atom, it was also searched from farther off that site. That found a lower form or pair at about one site in five, as their records say. Other guests had that search only in a few roomy hosts. About 600 of the searched sites also had a wider search in VASP, which led to a still lower form or pair at about 4% of them, so some of the rest probably have one too.", "lab check": "This method passed its lab check on elemental metals. The main method differed from the measured residual resistivities of 67 solutes and vacancies, in 12 elemental metals, by 30% on average, where our limit for passing is 35%. The 6 vacancies were off by a factor of 1.6 on average (5 too high), and the 12 solutes in cobalt by a factor of 1.6 on average (11 too low). The worst was a magnetic solute, too low by a factor of 4.9 in r²SCAN, but within a quarter in three other functionals. The main method differed from 6 less certain values, among them Ru's only two, by a factor of 2.3 on average. We found no measurement for Rh, Ir or a compound.", "host": {"formula": "RuAl", "structure": "CsCl type", "space group": "Pm-3m (221)", "a, b and c in r²SCAN, Å": [2.984, 2.984, 2.984]}, "defects": [{"defect": "Ag on the Ru site", "the added resistivity in the dilute limit, in µΩ·cm per at.%, as a mean over directions": {"r²SCAN": 3.51, "PBEsol": 3.42, "RPBE": 3.62, "LAK": 3.85}, "the methods' range, as % of their mean": 12, "that resistivity from the small cell, in r²SCAN": {"relaxed": 3.09, "with the host's atoms left on their sites": 3.36}, "the relaxed defect, in r²SCAN": {"nearest atoms' distances from it, Å (and those of their sites in the perfect crystal)": ["8 Al at 2.69 (2.58)", "6 Ru at 2.94 (2.98)"], "largest move of a host atom, Å": 0.11, "swelling of the crystal at a fixed number of sites, Å³, from the stress": 3.7, "Bader charge, e": -0.99, "host atoms' median Bader charges, e": {"Ru": -2.12, "Al": 2.12}}, "search": {"starts": 1}}, {"defect": "Ag on the Al site", "the added resistivity in the dilute limit, in µΩ·cm per at.%, as a mean over directions": {"r²SCAN": 6.98, "PBEsol": 6.89, "RPBE": 6.93, "LAK": 7.13}, "the methods' range, as % of their mean": 3, "that resistivity from the small cell, in r²SCAN": {"relaxed": 6.95, "with the host's atoms left on their sites": 7.02}, "the relaxed defect, in r²SCAN": {"nearest atoms' distances from it, Å (and those of their sites in the perfect crystal)": ["8 Ru at 2.62 (2.58)", "6 Al at 2.99 (2.98)"], "largest move of a host atom, Å": 0.04, "swelling of the crystal at a fixed number of sites, Å³, from the stress": 4.5, "Bader charge, e": -0.17, "host atoms' median Bader charges, e": {"Ru": -2.11, "Al": 2.12}}, "search": {"starts": 1}, "doubts": ["Some of these results are doubtful; see the notes after them."], "notes_on_the_results": {"doubts": ["In r²SCAN it lies 1.1 eV above two separate defects, Ag on the Ru site and Ru on the Al site, so it's probably only metastable against parting into those."]}}], "where it sits": {"about": "Each place's energy over the lowest one's, in eV, with any host atom that it replaces returned to the crystal. Vibrations are left out, and this doesn't say how much dissolves. The energies depend on the host's chemical potentials, and are given at the two outer bounds, where one of its own point defects costs nothing. A compound that forms a second phase first can stop an eV or more short of either. A functional is left out if those defects lack it, or if in it they would form by themselves. A place that is lowest at both bounds is lowest at any composition, and otherwise these don't settle it.", "at the bound that is rich in Ru": {"on the Ru site": {"r²SCAN": 0.0, "PBEsol": 0.0, "RPBE": 0.0}, "on the Al site": {"r²SCAN": 1.08, "PBEsol": 0.63, "RPBE": 0.72}}, "at the bound that is rich in Al": {"on the Ru site": {"r²SCAN": 0.0, "PBEsol": 0.0, "RPBE": 0.0}, "on the Al site": {"r²SCAN": 2.98, "PBEsol": 2.9, "RPBE": 2.8}}, "halfway between those": {"on the Ru site": {"r²SCAN": 0.0, "PBEsol": 0.0, "RPBE": 0.0}, "on the Al site": {"r²SCAN": 2.03, "PBEsol": 1.77, "RPBE": 1.76}}}, "series": ["The resistivity of Ag in place of an atom in conductors for wiring", "The resistivity of foreign atoms on the Ru site of RuAl", "The resistivity of foreign atoms on the Al site of RuAl"], "structures, in r²SCAN": {"crystal": {"primitive vectors, Å": [[2.9836, 0.0, 0.0], [0.0, 2.9836, 0.0], [0.0, 0.0, 2.9836]], "atoms, Å": ["Ru 0 0 0", "Al 1.4918 1.4918 1.4918"], "supercell, in primitive vectors": [[3, 3, 3], [-3, 3, -3], [-3, -3, 3]]}, "Ag on the Ru site": {"place in the crystal, Å": [0.0, 0.0, 0.0], "nearest atoms, from there": ["Ag 0 0 0", "Al 1.554 -1.554 -1.554", "Al -1.554 1.554 1.554", "Al 1.554 1.554 1.554", "Al 1.554 1.554 -1.554", "Al 1.554 -1.554 1.554", "Al -1.554 -1.554 -1.554", "Al -1.554 -1.554 1.554", "Al -1.554 1.554 -1.554", "Ru 2.942 0 0", "Ru -2.942 0 0", "Ru 0 0 2.942", "Ru 0 0 -2.942", "Ru 0 2.942 0", "Ru 0 -2.942 0", "Ru 0 2.99 -2.99", "Ru 0 -2.99 2.99", "Ru 0 -2.99 -2.99", "Ru 2.99 2.99 0", "Ru 2.99 -2.99 0", "Ru 2.99 0 2.99", "Ru 2.99 0 -2.99", "Ru -2.99 0 2.99", "Ru -2.99 2.99 0", "Ru 0 2.99 2.99", "Ru -2.99 -2.99 0", "Ru -2.99 0 -2.99"]}, "Ag on the Al site": {"place in the crystal, Å": [1.492, 1.492, 1.492], "nearest atoms, from there": ["Ag 0 0 0", "Ru 1.515 -1.515 -1.515", "Ru 1.515 1.515 -1.515", "Ru 1.515 -1.515 1.515", "Ru -1.515 -1.515 -1.515", "Ru -1.515 -1.515 1.515", "Ru -1.515 1.515 -1.515", "Ru -1.515 1.515 1.515", "Ru 1.515 1.515 1.515", "Al 2.992 0 0", "Al -2.992 0 0", "Al 0 0 2.992", "Al 0 0 -2.992", "Al 0 2.992 0", "Al 0 -2.992 0", "Al 0 2.992 -2.992", "Al 0 -2.992 2.992", "Al 0 -2.992 -2.992", "Al 2.992 2.992 0", "Al 2.992 -2.992 0", "Al 2.992 0 2.992", "Al 2.992 0 -2.992", "Al -2.992 0 2.992", "Al -2.992 2.992 0", "Al 0 2.992 2.992", "Al -2.992 -2.992 0", "Al -2.992 0 -2.992"]}}, "run_times": ["r²SCAN relaxation of the perfect crystal in our DFT code (2 atoms): 7 s on 8 vCPUs (AMD EPYC).", "r²SCAN relaxations from several starts, without symmetry, in our DFT code, 2 runs (64 atoms): 410 to 617 s each on 16 vCPUs (AMD EPYC 9755, Intel Xeon 6975P-C).", "r²SCAN search for lower electronic states in our DFT code, 2 runs (64 atoms): 202 to 415 s each on 16 vCPUs (AMD EPYC 9755, AMD EPYC 9R45).", "PBEsol stresses of the perfect crystal, for its volume, in our DFT code (2 atoms): 9 s on 8 vCPUs (AMD EPYC).", "PBEsol search for lower electronic states in our DFT code, 2 runs (64 atoms): 84 to 155 s each on 16 vCPUs (AMD EPYC 9755, AMD EPYC 9R45).", "RPBE stresses of the perfect crystal, for its volume, in our DFT code (2 atoms): 11 s on 8 vCPUs (AMD EPYC).", "RPBE search for lower electronic states in our DFT code, 2 runs (64 atoms): 72 to 463 s each on 16 vCPUs (AMD EPYC, Intel Xeon).", "r²SCAN relaxation in our DFT code, 2 runs (216 atoms): 74 to 227 s each on 16 vCPUs (AMD EPYC 9R45, Intel Xeon Platinum 8259CL).", "r²SCAN residual resistivity in our DFT code, 6 runs (64 to 216 atoms): 28 to 791 s each on 16 vCPUs (AMD EPYC, Intel Xeon, Intel Xeon 6975P-C).", "PBEsol residual resistivity in our DFT code, 2 runs (216 atoms): 232 to 342 s each on 16 vCPUs (AMD EPYC, Intel Xeon 6975P-C).", "RPBE residual resistivity in our DFT code, 2 runs (216 atoms): 425 to 488 s each on 16 vCPUs (AMD EPYC 9755, Intel Xeon Platinum 8488C).", "LAK stresses of the perfect crystal, for its volume, in our DFT code (2 atoms): 10 s on 8 vCPUs (AMD EPYC).", "LAK residual resistivity in our DFT code, 2 runs (216 atoms): 306 to 474 s each on 16 vCPUs (AMD EPYC 9755, Intel Xeon).", "r²SCAN single point on the perfect supercell in our DFT code, 2 runs (64 to 216 atoms): 7 to 30 s each on 16 vCPUs (AMD EPYC).", "PBEsol single point on the perfect supercell in our DFT code (216 atoms): 22 s on 16 vCPUs (AMD EPYC).", "RPBE single point on the perfect supercell in our DFT code (216 atoms): 27 s on 16 vCPUs (AMD EPYC).", "r²SCAN stresses of the perfect crystal, for its volume, in our DFT code (2 atoms): 10 s on 8 vCPUs (AMD EPYC)."]}